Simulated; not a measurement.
{"material": "amorphous Hf₅₄La₂₄Al₁₁Ti₁₁ oxide", "nominal_atomic_percent": {"Al": 3.89, "Hf": 19.12, "La": 8.5, "O": 64.6, "Ti": 3.89}, "how_its_cells_were_made": "The learned potential PET-MAD-S 1.6 cooled 6 melts of about 99 atoms (starting temperature 4200 to 4500 K) at 92 to 99 K/ps, with its pressure corrected to DFT's, to 45% of their starting temperature, and then to 300 K in a few ps. VASP, in r²SCAN+rVV10 without spin, then relaxed each glass's atoms and volume at 0 K. Springs kept the hot anions from pairing. So fast a quench leaves more disorder than a real glass has, and the composition may really crystallise or unmix.", "cell": "Number 2 of 6. One cell's values scatter about the glass's.", "atoms_in_the_cell": {"Al": 4, "Hf": 19, "La": 8, "O": 64, "Ti": 4}, "structure": {"method": "A learned potential's quench, last relaxed in r²SCAN+rVV10 by our DFT code.", "cubic_cell_side_angstrom": 10.957, "positions_angstrom": {"Al": [[3.69, 0.23, 8.09], [7.09, 3.01, 1.6], [4.34, 1.79, 10.73], [7.44, 9.37, 2.05]], "Hf": [[4.97, 7.63, 3.24], [5.82, 2.56, 7.69], [2.99, 4.36, 8.08], [10.22, 10.05, 3.26], [9.58, 6.74, 0.0], [0.22, 9.76, 10.22], [6.3, 8.35, 10.24], [1.94, 1.55, 5.15], [2.24, 4.69, 4.24], [2.93, 7.93, 8.45], [10.15, 0.01, 6.28], [9.42, 1.17, 0.92], [10.67, 4.17, 6.05], [8.27, 10.92, 8.74], [1.79, 0.92, 1.2], [8.31, 5.93, 8.05], [7.88, 2.11, 4.45], [1.59, 4.1, 0.2], [8.56, 3.21, 9.24]], "La": [[10.34, 4.11, 2.66], [5.89, 10.03, 5.77], [4.62, 1.57, 3.23], [9.16, 6.92, 4.64], [2.36, 9.05, 5.05], [5.82, 4.87, 5.22], [1.59, 7.46, 1.58], [5.36, 5.01, 10.37]], "O": [[2.83, 2.53, 0.44], [1.53, 7.76, 6.86], [7.21, 1.62, 8.9], [4.23, 8.37, 10.07], [8.18, 2.54, 0.15], [6.89, 9.53, 8.8], [4.49, 3.88, 6.88], [9.35, 4.1, 7.58], [1.07, 0.67, 9.99], [8.8, 8.7, 3.23], [2.33, 1.24, 7.48], [7.84, 7.94, 0.74], [0.29, 5.69, 0.38], [9.11, 3.96, 4.75], [9.37, 0.6, 4.46], [4.53, 8.25, 5.08], [2.03, 1.25, 3.07], [8.64, 2.42, 2.49], [3.78, 5.97, 3.92], [9.43, 7.53, 8.99], [2.04, 9.74, 0.42], [0.76, 10.79, 4.96], [5.58, 2.44, 0.86], [8.21, 0.06, 6.74], [1.85, 4.67, 2.22], [3.61, 8.63, 2.14], [8.96, 5.07, 9.98], [3.37, 3.07, 4.57], [1.75, 4.49, 6.5], [6.47, 0.72, 4.34], [6.9, 2.91, 6.05], [10.08, 8.85, 5.94], [7.43, 6.3, 6.3], [3.72, 6.2, 7.99], [5.55, 6.86, 1.17], [0.74, 3.11, 4.46], [0.32, 5.61, 4.45], [9.12, 6.1, 2.03], [3.85, 0.45, 1.3], [1.11, 8.19, 9.26], [6.26, 9.11, 3.33], [5.93, 9.71, 0.79], [8.42, 10.82, 2.01], [0.01, 10.9, 1.59], [2.96, 5.15, 10.21], [6.73, 6.4, 3.56], [9.27, 10.6, 10.48], [0.08, 1.9, 6.62], [0.19, 2.51, 0.94], [7.02, 4.7, 1.08], [3.53, 0.19, 4.99], [0.69, 8.58, 3.33], [10.47, 10.06, 8.18], [10.65, 8.34, 0.6], [1.27, 3.41, 9.11], [6.75, 6.66, 9.34], [3.51, 9.54, 7.49], [9.84, 1.68, 8.9], [10.13, 6.33, 6.85], [6.89, 4.2, 8.57], [5.12, 0.77, 7.25], [6.45, 3.23, 3.35], [4.05, 0.26, 9.83], [4.42, 2.96, 9.27]], "Ti": [[7.23, 6.3, 1.83], [0.76, 1.76, 8.54], [3.99, 9.75, 0.56], [10.77, 7.98, 7.5]]}}, "density": {"method": "The volume that VASP's r²SCAN+rVV10 gave after the learned potential's quench.", "known_error": "It was 4% from the measured density (root mean square) in 45 oxide glasses and dense films.", "g_per_cm3": 7.35}, "thermal_conductivity": {"method": "Calculated by the harmonic theory of Allen and Feldman, in r²SCAN+rVV10 without spin, by our plane-wave PAW DFT code. That relaxed the cell's atoms again at its volume, to 0.003 eV/Å, and found its force constants by perturbation theory, at 500 eV and Γ. They were interpolated to 4×4×4 wavevectors, with the long-ranged forces of the Born charges. A mode's diffusivity sums its couplings to the others by the heat flux, and we gave that sum's delta function a Gaussian's standard deviation of 1.1 meV, which is four spacings of the lower half of the modes. The modes have Bose–Einstein statistics, and the structure is frozen at every temperature. Anharmonicity, the long free paths of sound waves, any electrons' heat and a film's interfaces are left out.", "known_error": "It usually reads low, and it failed its check on films. For about 55 bulk oxide glasses at room temperature, it gave a median 0.8 of the measured value, and 0.65 to 1.1 for eight in ten. About a quarter of those were measured as diffusivities, which we multiplied by our own heat capacities. For 19 oxide and nitride films the median was 0.8 too, but that range was 0.5 to 1.6, and it predicted the changes between one laboratory's films no better than assuming none. In–Zn and In–Ga–Zn oxides read 0.45 to 0.75, and no oxide of Hf or Zr could be checked. Other temperatures are nearly unchecked, and the cold values can be much lower still, as Si₃N₄'s was at 100 K.", "at_300_k_w_per_m_k": 0.772, "along_x_y_and_z_at_300_k_w_per_m_k": [0.784, 0.761, 0.772], "by_temperature_w_per_m_k": {"100 K": 0.38, "150 K": 0.525, "200 K": 0.635, "250 K": 0.715, "300 K": 0.772, "400 K": 0.845, "500 K": 0.886, "600 K": 0.91}}, "dielectric_response": {"method": "Perturbation theory in r²SCAN+rVV10 by our DFT code, on a shifted 2×2×2 mesh, with the ions' part from the harmonic modes at Γ. One soft mode can dominate that part in a cell.", "known_error": "These weren't themselves checked against measurements. In 356 oxide cells both constants were a median 2% above those of a method in VASP, whose static constant erred by about 25% against measured oxides. That one was 1.6 to 1.8 times too high for five of nine films with much La or Zr, and only 0.4 to 0.6 of the four highest measured constants, those of Nb₂O₅, SrTa₂O₆, LaLuO₃ and a bismuth borate.", "electronic_dielectric_constant": 4.21, "static_dielectric_constant": 20.0, "mean_born_charges_e": {"Al": 3.09, "Hf": 4.96, "La": 4.2, "O": -2.47, "Ti": 4.53}}, "run_times": ["r²SCAN+rVV10 relaxation, perturbation theory with a field and Allen–Feldman sums in our DFT code (99 atoms): 704 s on 16 vCPUs (AMD EPYC)."]}